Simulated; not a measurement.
{"formula": "Mg2Ti3O8", "space_group": "P6_3mc", "property": "point defect", "of": {"defect": "interstitial H"}, "method": {"name": "r²SCAN supercell at one k-point, searched from several starting structures in PBEsol, relaxed in VASP, given its energies by single points in our DFT code, corrected for its size, and set against HSE06's band edges", "program": "VASP 6.6.1 for the supercells' structures, with our DFT code for their energies, our DFT code for the band edges and the permittivity, and pydefect 0.10.1 for the correction", "known_error": "This sort of defect wasn't checked systematically, but donors' levels deeper than 0.1 eV were 0.4 eV from measured ones on average, and anion vacancies' 0.6 eV; formation energies were 0.5 eV off for Schottky and Frenkel pairs, nearly all in halides, and a like calculation of neutral oxygen vacancies was 0.8 eV off. All those tests but the oxygen vacancies' had VASP's energies for the supercells, and not our DFT code's. The cells weren't relaxed again in our DFT code, which would usually change the energies only slightly. A capture's relaxation and emission peak are more sensitive to that."}, "notes": ["Charges from +1 to −1 were calculated, in a supercell of 78 atoms whose images lie 10.2 Å apart. There, at one mean-value k-point, away from Γ, VASP relaxed eleven defect structures with PBEsol, and then, with r²SCAN, the best at each charge that the defect held. A relaxation stops, often at its first step in the second functional, once it is predicted to gain under 4 meV more in the first or 8 meV in the second, and that gain is counted. One that runs out of steps may have up to 50 meV left. The size correction (after Kumagai and Oba) uses a static permittivity of 8 to 83 by axis.", "Only its likeliest places were calculated, so a lower one may have been missed. Only the nearest neighbours are listed, so longer bonds may be left out. In such a compound of Ti, HSE06's gap may be too wide as well as too narrow, and the levels' depths err with it. The edges' error also passes into the formation energies of charged states, and of those with a shallow or localised carrier.", "The remaining notes are on the crystal's structure and ground state.", "In a wide-gap oxide of Ti, V, Nb, Ta, Mo or W, the gap in r²SCAN is typically 0 to 15% below the measured edge of absorption, by our tests."], "caution": "The crystal's structure or ground state is in some doubt; see the notes after the results.", "structure": {"cell": {"a": 5.915, "c": 9.341}, "sites": [["Mg", "2b", "1/3", "2/3", 0], ["Mg", "2b", "1/3", "2/3", 0.3931], ["Ti", "6c", 0.1628, 0.8372, 0.6726], ["O", "2a", 0, 0, 0.0649], ["O", "2b", "1/3", "2/3", 0.7856], ["O", "6c", 0.1634, 0.8366, 0.2713], ["O", "6c", 0.4811, 0.5189, 0.5503]], "relaxed_in": "r²SCAN", "starting_structure": "a calculated one from the Materials Project"}, "values": {"host_band_gap_eV": 4.39, "stable_charges": [1, 0], "further_charges_may_be_stable": true, "transition_levels": [{"charges": "+1/0", "above_valence_band_eV": 3.73, "below_conduction_band_eV": 0.67, "kind": "electron localised at the defect"}], "formation_energy_with_fermi_level_at_valence_band_top_eV": {"+1": -3.03, "0": 0.7, "-1": 5.85}, "formation_energy_with_fermi_level_in_mid_gap_eV": -0.83, "growth_for_these_energies": {"favours_the_defect": "most", "chemical_potentials_from_elements_at_0_K_eV": {"H": -0.71}, "in_equilibrium_with": ["H₂ gas at 1000 K and 1 bar"]}, "unpaired_electrons": {"+1": 0, "0": 1}, "capture_of_a_carrier": {"charge_before": 0, "captures": "hole", "zero_phonon_line_eV": 3.73, "relaxation_energy_eV": 0.76, "mean_phonon_energy_meV": 77, "huang_rhys_factor": 9.9, "classical_barrier_to_nonradiative_capture_eV": 2.92, "emission_peak_if_radiative_eV": 2.97, "emission_width_at_300_K_eV": 0.6}}, "ground_state": {"method": "r²SCAN", "program": "our DFT code", "energy_above_hull_meV_per_atom": 48, "magnetic_order": "none"}, "notes_on_the_results": {"notes": ["Aligned by the mean electrostatic potential, HSE06's valence-band top lies 0.69 eV below r²SCAN's, and its conduction-band bottom 0.55 eV above r²SCAN's, whose gap is 3.15 eV with the supercell's settings. Unless it is said below, a deep level stays put while those edges move, so its depth changes by that edge's shift.", "The formation energies and levels are from single points in our DFT code with r²SCAN, at the same k-point, on the structures that VASP relaxed: the perfect cell's and the defect's at charges of +1 and −1, and also as the trapped electron distorts it. The elements' energies are our DFT code's too, as the chemical potentials are. The structures, the spins, the orbitals that decide which states count and the relaxation that follows a capture are VASP's. So are r²SCAN's own gap and band edges above, and the energy by which the perfect crystal traps a carrier, which therefore compares only roughly with the energies here.", "At the level (+1/0) the electron is localised on and around one Ti (one with 6 O neighbours). Its energy is taken from the orbital that it fills, in the distorted cell with that orbital empty, since r²SCAN would spread it out, and moves with the conduction-band bottom from r²SCAN to HSE06. It isn't known whether the defect can turn negative, since no starting structure put a second electron into the first one's distortion.", "At a charge of +1, it has 1 O at 1.00 Å. At a charge of 0 the defect has the localised electron. 39% of its orbital is on one Ti, with 34% in all on two more Ti nearby. The first Ti's 6 bonds to O, of 1.91 to 2.03 Å, lengthen by between 0.00 and 0.07 Å.", "At a charge of −1 it or the atoms near it can rearrange, but the best such structure that was found misses being stable by 0.76 eV where it comes nearest: it has 1 Ti at 1.67 Å and 1 Mg at 1.97 Å.", "At a charge of 0 the defect can capture a hole from the valence-band top, which frees 3.73 eV. The atoms then move, by 0.9 amu^½ Å in mass-weighted distance, and give 0.76 eV to phonons, so the emission peaks at 2.97 eV. Of that relaxation, 0.45 eV is the correction for the cell's size, mostly for the ions' polarisation beyond it. The motion and its forces are only those within the cell. By the forces that set off that motion, the phonons' mean energy is 77 meV, and so the Huang–Rhys factor is 9.9. That makes the band 0.57 eV wide at half its height in the cold, and 0.60 eV at 300 K. The two states' parabolas cross 2.9 eV up, which is the classical barrier to capture without light. Any error in HSE06's gap passes into these energies. Stiff modes rule the phonons' mean energy, so the Huang–Rhys factor is a lower bound. The hole is taken from its band's edge, though by this method it first traps itself in this crystal, by 0.96 eV, which would lower the zero-phonon line by as much. In our tests in GaN, this method's emission peaks were 0.15 to 0.9 eV too low.", "By this method an electron also traps itself in the perfect crystal, by 0.52 eV, so no more than the rest of its depth binds it to the defect.", "H₂ is taken as no richer than at 1000 K and 1 bar, and all else is at 0 K. Steam and hydrogen's other gaseous compounds are counted only as solids at 0 K, so in a crystal that hydrogen reduces easily the true formation energy is higher. With the Fermi level less than 3.03 eV above the valence-band top its energy is below zero, so it would form until it had pushed the Fermi level back.", "The remaining notes are on the crystal's structure and ground state.", "Learned potentials relaxed some other structures of this formula and put them higher, and DFT didn't calculate them, so one may still be lower."]}, "run_times": {"this_property": ["Our DFT code, r²SCAN single point (26 atoms, 48 k-points): 7 s on 4 vCPUs (Intel Xeon 6975P-C).", "Our DFT code, HSE06 single point with band energies (26 atoms, 32 k-points, bands at 1 k-point): 62 s on 16 vCPUs (AMD EPYC).", "Our DFT code, r²SCAN single point with band energies (26 atoms, 75 k-points, bands at 4 k-points): 15 s on 4 vCPUs (Intel Xeon 6975P-C).", "Our DFT code, r²SCAN DFPT Γ-point phonons, permittivity and Born charges with their ground state (26 atoms, 48 k-points, further k-points of its own for the field's response): 72 s on 16 vCPUs (AMD EPYC).", "pydefect, finite-size charge corrections, 19 runs: 2 to 4 s each on 4 vCPUs, summing to 41 s.", "Our DFT code, r²SCAN single point, 4 runs (1 k-point): from 23 s (79 atoms, charged cell) to 36 s (78 atoms) on 4 vCPUs (Intel Xeon), summing to 1.8 min.", "Our DFT code, r²SCAN single point with band energies (26 atoms, 75 k-points, bands at 13 k-points): 15 s on 4 vCPUs (Intel Xeon).", "Its runs, timed or not, include those on the perfect crystal, and any on an element, but not those behind its hull of competing phases."]}}